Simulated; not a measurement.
{"title": "Selective deposition: binding and first reactions of CoCp₂ [bis(cyclopentadienyl)cobalt] on bare Cu(111)", "notation": "A star marks what is bound to the surface. Cp is cyclopentadienyl.", "series": [{"series": "Selective deposition: CoCp₂ [bis(cyclopentadienyl)cobalt] on each surface", "what_changes": "the surface"}, {"series": "Selective deposition: each precursor on bare Cu(111)", "what_changes": "the precursor"}], "method": {"slab": "The slab was cut from the bulk crystal, with 4 atomic layers. The lowest 2 are held at the bulk's places. For this record DFT relaxed all but the 32 held atoms of the slab's 64 (Cu₆₄), in a periodic cell of 10.07 by 10.07 Å at 120° (0.88 nm²) that is 27.5 Å high.", "dft": "Plane-wave PAW DFT in our DFT code, with a cutoff of 510 eV (around which the plane waves fade out), a 4×4 mesh of k-points shifted from Γ by 0.5 and 0.5 of a step, Gaussian smearing of 0.2 eV and a dipole correction. Each gas is one molecule in a box, at the same cutoff. Structures were converged on r²SCAN+rVV10's own forces, to 0.03 eV/Å unless a doubt says otherwise, by our optimiser, in which a learned potential only chooses the next point. Each energy is then a single point with a search for lower electronic states, magnetic ones included. The values in optB88-vdW, rev-vdW-DF2 and RPBE are such single points on r²SCAN+rVV10's structures, and not those methods' own minima or saddles. RPBE has no dispersion term, so can put a state that dispersion binds, as it does a large adsorbed molecule, far too high.", "search_for_poses": "Poses of the whole molecule were proposed by the learned potential PET-MAD-S 1.6.0 and another learned potential, from 240 starts and by brief heating. DFT relaxed 7 of the lowest. The bound state is the lowest that stayed whole, of those and of the reactions' own starts, and a lower one may exist.", "search_for_reactions": "The sorts of reaction were chosen by rule, from the molecule's groups and the face's sites. Each was searched with the potential PET-MAD (PET-MAD-S 1.6, learned from r²SCAN without spin), with D3(BJ) added, from many docked starts at a few sites of each kind and from the lowest poses, by climbing from half-made bonds and by driving them. DFT followed the likeliest paths of the likeliest sorts, going by their tops and by how firmly their products are held. A product is its own path's, where one was joined, and a lower one may lie at another site. A saddle has a negative curvature in DFT, and was followed down on both sides unless its outcome says otherwise. No barrier was searched for between the gas, the bound state and a path's own start. A lower path, or another reaction altogether, may exist.", "warnings": "The optimiser's points go through the program's interface for dynamics, which can warn of a trajectory's energy whenever the search jumps to an unrelated structure. A real change of electronic state at a given structure shows against its single point, and is then listed as a doubt.", "states": "All of these are r²SCAN+rVV10's, unless a key names another method. An atom's number is its place in the cell, and a bonded neighbour is any atom within about 1.3 times the sum of the covalent radii, which at a saddle can be a mere contact. Energies count from the surface before the step, with any arriving gas far away. An imaginary wavenumber is from DFT's curvature along a direction that the optimiser's model gave, so its size is a lower limit. Atoms' moments are Hirshfeld's. Where a molecule has no bound empty level, its LUMO is a state of its box. A d band's centre is taken from 10 eV below the Fermi level to 5 eV above. The dipole is the whole cell's, and is positive where its positive end is on top. Lists of vibrations hold the other atoms still, and so can give a smaller imaginary one. Positions are those of the molecule and the atoms that hold it, with the vacuum along +z."}, "known_errors": ["This method's transition states missed our check against measurements: r²SCAN+rVV10 put 18 of 19, mostly of small molecules on silicon and metals, lower against the gas than experiments do, and was off by 0.38 eV on average (76% of their mean size, or 3.7 decades in a rate at 250 °C), and rev-vdW-DF2 by 0.30 eV (59%). A second check judged r²SCAN+rVV10's mean errors by pass marks that we fixed beforehand. Its measurements are mostly of small molecules, and its desorptions mostly of weakly bound ones, near 200 K. The 55 free-energy barriers to desorption from metals were 22% off, mostly too high, which passes, but is no better than guessing one value for all (rev-vdW-DF2 was 30% off, mostly too low, and misses). Without Au and Ag r²SCAN+rVV10's error is 32%, which would miss. The 31 on bare oxides and graphite were 18% off, which passes (rev-vdW-DF2 was 29% off, and misses). The 20 prefactors of desorption were 1.5 decades off, mostly too high, which only just passes, but is no better than guessing one value for all. The 16 free-energy barriers to a first reaction on metals were 26% off, mostly too low, which misses (rev-vdW-DF2 was 26% off, mostly too low, and misses). The 14 free-energy barriers to a layer's decomposition on metals were 51% off, mostly too high, which misses, and is no better than guessing one value for all (rev-vdW-DF2 was 50% off, and misses). The worst was four times too high, in a perfect layer that left its fragments no free site, and 3 more layers gave no value. The 10 chances that a precursor reacts at a collision were 4.2 decades off, too high in 8, which misses, and is no better than guessing one value for all (rev-vdW-DF2 was 4.0 decades off, too high in 8, and misses). About half of those references are our estimates from the dose that saturates a face, whereas the calculation is for its best site. The 12 chances that H₂ or CH₄ reacts at a collision with a metal were 1.6 decades off, too high in 12, which passes (rev-vdW-DF2 was 1.0 decades off, too high in 10, and passes). The 43 full layers' densities were 27% off, which misses. On metals the outcome was right for 42 of 43 molecules that react on heating, and 18 of 27 that leave whole, which misses. Another 5 of its slowest cases hadn't ended. No rate was checked for a precursor of Mo, Ru or Hf, on a native oxide, or for any precursor on a layer.", "In r²SCAN+rVV10, 39 bound states moved by 0.02 eV on average (1% of the binding), and by 0.2 eV at most. The tops of 34 fastest reactions moved by 0.11 eV (11% of the barrier): four were lower by 0.1 to 0.5 eV, and three were higher, the worst by 0.8 and 1.2 eV. Once a slower reaction's top fell by 0.5 eV, which made it the fastest. Both searches share their potentials and their rules for sites, so they can miss the same path.", "Four cases with cobalt's spin, three of them on its oxide, were repeated in VASP as r²SCAN+rVV10 single points. Of their 14 energies, 12 agree within 0.03 eV (by 1% of their mean size, on average). The other two are 0.4 and 1.1 eV higher in VASP (32% and 24%), which kept another spin in the first, and probably another electronic state in the second. Two repeats on the metal didn't finish.", "Outside the rates, energies are electronic ones, extrapolated to no smearing, with no zero-point, thermal or entropy terms and no spin–orbit coupling. They hold for this slab and coverage, and the slab's size wasn't varied for this case.", "The face is one ideal slab, without steps, defects or impurities other than any that its description names, and it carries one such molecule in each cell.", "These are calculated steps on ideal slabs, and no forecast of whether or where a film grows, even where the methods agree. A rule that we built on such steps called 22 of 50 published cases of selective deposition rightly (44%), where always saying “no selectivity” gets 25."], "binding": {"value": {"quantity": "adsorption energy, which is negative where it binds. With its sign turned it's the barrier to desorption, if none lies in the way of adsorption", "eV": {"r²SCAN+rVV10": -1.14, "optB88-vdW": -1.14, "rev-vdW-DF2": -1.07, "RPBE": 0.03}, "agreement": "The slab's 3 methods with dispersion agree on the sign, and span 0.07 eV, or 6% of r²SCAN+rVV10's value."}, "relaxed_poses_above_the_lowest_in_r²SCAN+rVV10_eV": "0.00 (it reacted), 0.41, 0.43, 0.43, 0.47, 0.47, 0.47. These are the relaxations' own energies, before any search for a lower magnetic state.", "held_by": "no bond or hydrogen bond, going by distances", "shortest_distances_Å": {"its C to the face's Cu": 2.84}, "states": {"the surface alone": {"bonded_neighbours_Å": {"Cu52": "9 Cu at 2.50 to 2.52", "Cu64": "9 Cu at 2.50 to 2.52"}, "bader_charges_e": {"Cu52": -0.03, "Cu64": -0.03}, "work_function_eV": 4.93, "d_band_centres_from_the_fermi_level_eV": {"Cu52": -2.64, "Cu64": -2.64}, "dipole_e_Å": 0.0}, "the free molecule": {"bonded_neighbours_Å": {"Co65": "10 C at 2.06 to 2.12", "C66": "H71 1.08, C70 1.41, C67 1.43, Co65 2.12", "C69": "H74 1.08, C68 1.41, C70 1.44, Co65 2.09"}, "bader_charges_e": {"Co65": 0.79, "C66": -0.1, "C69": -0.12}, "moments_muB": {"molecule": 1.0, "Co65": 0.81}, "homo_lumo_gap_eV": {"r²SCAN+rVV10": 0.87}}, "the bound molecule": {"bonded_neighbours_Å": {"Cu52": "9 Cu at 2.50 to 2.55", "Cu64": "9 Cu at 2.50 to 2.55", "Co65": "10 C at 2.04 to 2.08", "C66": "H71 1.08, C70 1.43, C67 1.43, Co65 2.08", "C69": "H74 1.08, C68 1.42, C70 1.43, Co65 2.07"}, "bader_charges_e": {"Cu52": 0.0, "Cu64": 0.0, "Co65": 0.78, "C66": -0.12, "C69": -0.12, "sum over the atoms from the gas": 0.29}, "moments_muB": {"cell": 0.59, "Cu52": 0.01, "Cu64": 0.01, "Co65": 0.48, "C66": 0.01, "C69": 0.0}, "work_function_eV": 2.93, "dipole_e_Å": 0.98}}, "vibrations": {"method": "r²SCAN+rVV10, harmonic, with imaginary wavenumbers written as negative", "moving_atoms": "C10H10Co", "zero_point_energy_less_the_reactants_eV": 0.04, "wavenumbers_per_cm": [3243, 3233, 3232, 3230, 3225, 3220, 3217, 3216, 3211, 3208, 1449, 1437, 1434, 1425, 1361, 1358, 1355, 1341, 1277, 1270, 1132, 1119, 1063, 1063, 1061, 1054, 1024, 1015, 1013, 1006, 907, 904, 902, 900, 865, 839, 837, 836, 834, 831, 821, 820, 800, 795, 583, 582, 484, 449, 415, 393, 335, 292, 279, 217, 171, 170, 43, 36, 35, 34, 12, 10, 4]}, "positions_Å": "Cu52 1.26 3.63 12.15; Cu64 -1.29 3.63 12.14; Co65 0.03 4.20 16.68; C66 1.17 3.81 14.98; C67 0.77 5.17 15.04; C68 -0.66 5.22 15.02; C69 -1.14 3.88 15.01; C70 -0.01 3.01 15.01; H71 2.19 3.44 15.00; H72 1.43 6.03 15.06; H73 -1.27 6.11 15.05; H74 -2.18 3.57 15.03; H75 -0.04 1.93 15.02; C76 1.21 3.83 18.35; C77 0.73 5.17 18.34; C78 -0.70 5.15 18.36; C79 -1.11 3.79 18.35; C80 0.07 2.98 18.32; H81 2.24 3.52 18.31; H82 1.35 6.06 18.31; H83 -1.34 6.01 18.35; H84 -2.12 3.43 18.32; H85 0.09 1.90 18.27"}, "reactions": [{"sort": "scission of one of its C–H bonds", "equation": "CoCp₂ → C₁₀H₉Co* + H*, by C–H scission", "reacting_bonds": {"where_the_path's_search_began": "at a C bonded to two C, one Co and one H, over one Cu atom", "bonds_to_break": ["C67–H72"], "pairs_that_the_search_drew_together": ["H72–Cu60", "C67–Cu60"]}, "outcome": "One saddle was found on the path. The product has a lower form, which a learned potential found and DFT relaxed, and the way to it wasn't calculated. The reaction energy is that form's.", "values": [{"quantity": "barrier, from the bound molecule to the highest saddle", "eV": {"r²SCAN+rVV10": 1.01, "optB88-vdW": 1.15, "rev-vdW-DF2": 1.07, "RPBE": 1.34}, "agreement": "The slab's 3 methods with dispersion span 0.14 eV, or 14% of r²SCAN+rVV10's value."}, {"quantity": "energy of the highest saddle, from the reactants apart", "eV": {"r²SCAN+rVV10": -0.13, "optB88-vdW": 0.01, "rev-vdW-DF2": 0.0, "RPBE": 1.37}, "agreement": "The slab's 3 methods with dispersion lie on both sides of zero, and span 0.14 eV, or 108% of r²SCAN+rVV10's value. RPBE, without dispersion, has the opposite sign to r²SCAN+rVV10."}, {"quantity": "reaction energy with all the products on the surface, from the reactants apart", "eV": {"r²SCAN+rVV10": -1.13, "optB88-vdW": -0.84, "rev-vdW-DF2": -0.85, "RPBE": 0.64}, "agreement": "The slab's 3 methods with dispersion agree on the sign, and span 0.29 eV, or 26% of r²SCAN+rVV10's value. RPBE, without dispersion, has the opposite sign to r²SCAN+rVV10."}], "states": [{"state": "the path's start", "is": "a minimum", "energy_eV": -1.07, "lengths_Å": {"C67–H72": 1.08, "H72–Cu60": 2.76, "C67–Cu60": 3.55}, "bonded_neighbours_Å": {"Cu60": "9 Cu at 2.49 to 2.52", "C67": "H72 1.08, C68 1.42, C66 1.43, Co65 2.07", "H72": "C67 1.08"}, "bader_charges_e": {"Cu60": -0.04, "C67": -0.1, "H72": 0.09, "sum over the atoms from the gas": 0.41}, "moments_muB": {"cell": 0.45, "Cu60": 0.0, "C67": 0.01, "H72": 0.0}, "work_function_eV": 2.53, "dipole_e_Å": 1.17}, {"state": "the saddle", "is": "a saddle", "energy_eV": -0.13, "lengths_Å": {"C67–H72": 1.6, "H72–Cu60": 1.65, "C67–Cu60": 1.98}, "imaginary_wavenumber_per_cm": 1164, "bonded_neighbours_Å": {"Cu60": "H72 1.65, C67 1.98, 9 Cu at 2.51 to 2.59", "C67": "C68 1.44, C66 1.44, Cu60 1.98, Co65 2.17", "H72": "Cu60 1.65"}, "bader_charges_e": {"Cu60": 0.16, "C67": -0.22, "H72": -0.07, "sum over the atoms from the gas": 0.09}, "work_function_eV": 2.63, "dipole_e_Å": 1.12}, {"state": "the path's end", "is": "a minimum", "energy_eV": -1.02, "lengths_Å": {"C67–H72": 2.99, "H72–Cu60": 1.74, "C67–Cu60": 2.01}, "bonded_neighbours_Å": {"Cu60": "H72 1.74, C67 2.01, 9 Cu at 2.53 to 2.69", "C67": "C66 1.45, C68 1.45, Cu60 2.01, Cu57 2.36, Co65 2.12", "H72": "Cu59 1.69, Cu64 1.69, Cu60 1.74"}, "bader_charges_e": {"Cu60": 0.25, "C67": -0.34, "H72": -0.31, "sum over the atoms from the gas": -0.29}, "work_function_eV": 2.62, "dipole_e_Å": 1.13, "other_bonds_since_the_reactants": "Cu57–C67, Cu59–H72 and Cu64–H72 formed"}, {"state": "the settled product", "bonded_neighbours_Å": {"Cu60": "C67 1.97, 9 Cu at 2.51 to 2.60", "C67": "C66 1.45, C68 1.45, Cu60 1.97, Co65 2.12", "H72": "Cu63 1.73, Cu59 1.73, Cu64 1.74"}, "bader_charges_e": {"Cu60": 0.15, "C67": -0.32, "H72": -0.32}, "work_function_eV": 2.62, "dipole_e_Å": 1.13}], "vibrations_at_its_top": {"method": "r²SCAN+rVV10, harmonic, with imaginary wavenumbers written as negative", "moving_atoms": "C10H10Co", "zero_point_energy_less_the_reactants_eV": -0.12, "wavenumbers_per_cm": [3233, 3223, 3217, 3213, 3203, 3174, 3171, 3170, 3164, 1446, 1435, 1422, 1392, 1366, 1364, 1354, 1301, 1286, 1275, 1193, 1132, 1123, 1071, 1064, 1063, 1032, 1021, 1017, 1015, 938, 917, 916, 898, 880, 858, 853, 848, 845, 834, 834, 830, 824, 588, 588, 565, 559, 478, 474, 425, 392, 375, 351, 287, 198, 181, 148, 139, 76, 31, 26, 25, 14, -1165]}, "positions_Å": {"the saddle": "Cu60 6.25 3.66 12.26; Co65 7.31 3.02 16.03; C66 5.51 2.80 15.10; C67 6.26 3.67 14.24; C68 6.72 4.73 15.10; C69 6.12 4.61 16.39; C70 5.37 3.40 16.39; H71 5.09 1.84 14.80; H72 7.36 3.00 13.29; H73 7.39 5.52 14.79; H74 6.25 5.28 17.22; H75 4.82 2.99 17.23; C76 8.54 1.42 15.66; C77 9.29 2.62 15.65; C78 9.13 3.25 16.93; C79 8.29 2.42 17.73; C80 7.91 1.30 16.93; H81 8.42 0.74 14.82; H82 9.84 3.01 14.81; H83 9.54 4.20 17.21; H84 7.95 2.63 18.73; H85 7.23 0.51 17.23", "the settled product": "Cu59 7.59 1.44 12.14; Cu60 6.25 3.66 12.27; Cu63 10.07 1.46 12.20; Cu64 8.82 3.63 12.17; Co65 6.10 3.68 15.87; C66 5.61 2.04 14.79; C67 5.34 3.19 13.95; C68 4.43 3.99 14.76; C69 4.12 3.32 15.98; C70 4.86 2.10 16.00; H71 6.32 1.26 14.55; H72 8.80 2.18 13.13; H73 4.08 4.98 14.50; H74 3.48 3.69 16.77; H75 4.88 1.38 16.80; C76 8.07 3.51 16.35; C77 7.88 4.63 15.51; C78 6.96 5.51 16.13; C79 6.59 4.94 17.39; C80 7.28 3.70 17.53; H81 8.68 2.64 16.12; H82 8.30 4.76 14.52; H83 6.57 6.42 15.70; H84 5.88 5.35 18.09; H85 7.19 3.01 18.35"}}, {"sort": "scission of its Co–C₅H₅ bond", "equation": "CoCp₂ → Co(C₅H₅)* + C₅H₅*", "outcome": "DFT joined no sound path from the reactants to the product. A proposed top converged to a saddle, which wasn't followed down.", "doubts": ["Some of these results are doubtful; see the notes after them."], "values": [{"quantity": "barrier, from the bound molecule to the highest saddle", "eV": {"r²SCAN+rVV10": 1.29, "optB88-vdW": 1.76, "rev-vdW-DF2": 1.82, "RPBE": 2.19}, "agreement": "The slab's 3 methods with dispersion span 0.53 eV, or 41% of r²SCAN+rVV10's value."}, {"quantity": "energy of the highest saddle, from the reactants apart", "eV": {"r²SCAN+rVV10": 0.15, "optB88-vdW": 0.62, "rev-vdW-DF2": 0.74, "RPBE": 2.22}, "agreement": "The slab's 3 methods with dispersion agree on the sign, and span 0.59 eV, or 393% of r²SCAN+rVV10's value. RPBE, without dispersion, has the same sign as r²SCAN+rVV10."}, {"quantity": "reaction energy with all the products on the surface, from the reactants apart", "eV": {"r²SCAN+rVV10": -1.71, "optB88-vdW": -1.2, "rev-vdW-DF2": -1.1, "RPBE": 0.75}, "agreement": "The slab's 3 methods with dispersion agree on the sign, and span 0.61 eV, or 36% of r²SCAN+rVV10's value. RPBE, without dispersion, has the opposite sign to r²SCAN+rVV10."}], "states": [{"state": "the saddle", "lengths_Å": {"Co65–C76": 3.94, "Co65–C77": 3.57, "Co65–C78": 2.4, "Co65–C79": 2.04, "Co65–C80": 3.22, "Co65–Cu50": 3.74, "C76–Cu54": 2.41}, "imaginary_wavenumber_per_cm": 31, "bonded_neighbours_Å": {"Cu50": "C79 2.23, 9 Cu at 2.46 to 2.62", "Cu54": "9 Cu at 2.50 to 2.61", "Co65": "C79 2.04, C67 2.12, C66 2.12, C68 2.13, C69 2.16, C70 2.16", "C76": "H81 1.08, C80 1.41, C77 1.43", "C77": "H82 1.08, C78 1.42, C76 1.43, Cu49 2.25", "C78": "H83 1.09, C77 1.42, C79 1.45", "C79": "H84 1.13, C80 1.43, C78 1.45, Co65 2.04, Cu50 2.23", "C80": "H85 1.08, C76 1.41, C79 1.43"}, "bader_charges_e": {"Cu50": 0.1, "Cu54": 0.11, "Co65": 0.74, "C76": -0.1, "C77": -0.11, "C78": -0.19, "C79": -0.31, "C80": -0.09}, "moments_muB": {"cell": 2.2, "Cu50": 0.0, "Cu54": 0.0, "Co65": 1.91, "C76": 0.0, "C77": 0.02, "C78": 0.01, "C79": 0.03, "C80": 0.01}, "work_function_eV": 4.13, "dipole_e_Å": 0.4}, {"state": "the surface after the step", "is": "a minimum", "energy_eV": -1.71, "lengths_Å": {"Co65–C66": 4.72, "Co65–C67": 4.76, "Co65–C68": 5.09, "Co65–C69": 4.64, "Co65–C70": 5.07, "Co65–Cu52": 3.44, "C69–Cu64": 2.54}, "bonded_neighbours_Å": {"Cu52": "9 Cu at 2.48 to 2.56", "Cu64": "C70 2.17, 9 Cu at 2.49 to 2.63", "Co65": "C78 2.13, C79 2.13, C76 2.14, C77 2.14, C80 2.15, Cu57 2.36, Cu56 2.39, Cu53 2.39", "C66": "H71 1.08, C67 1.42, C70 1.44, Cu59 2.32", "C67": "H72 1.08, C66 1.42, C68 1.44, Cu59 2.31", "C68": "H73 1.08, C69 1.42, C67 1.44, Cu63 2.17", "C69": "H74 1.08, C68 1.42, C70 1.42", "C70": "H75 1.08, C69 1.42, C66 1.44, Cu64 2.17"}, "bader_charges_e": {"Cu52": 0.04, "Cu64": 0.12, "Co65": 0.46, "C66": -0.12, "C67": -0.12, "C68": -0.14, "C69": -0.12, "C70": -0.14, "sum over the atoms from the gas": -0.31}, "moments_muB": {"cell": 1.54, "Cu52": -0.01, "Cu64": 0.0, "Co65": 1.54, "C66": 0.0, "C67": 0.0, "C68": 0.0, "C69": 0.0, "C70": 0.0}, "work_function_eV": 4.15, "dipole_e_Å": 0.39, "other_bonds_since_the_reactants": "Cu53–Co65, Cu56–Co65, Cu57–Co65, Cu59–C66, Cu59–C67, Cu63–C68 and Cu64–C70 formed"}], "notes_on_the_results": {"doubts": ["Its saddle is DFT's version of a proposed path's top, and wasn't joined to the reactants and the product, so a higher one may lie on the way.", "In the surface after the step the molecule comes within 2.4 Å of its periodic image, so the values are those of a crowded layer."]}}], "other_sorts_that_were_searched": [{"sort": "a reaction in which its Co–C bond parts", "equation": "CoCp₂ → CoC₅H₅* + C₅H₅*", "outcome": "DFT followed it, but its top, its product or its rate was unsound, so its values are left out. As calculated it wasn't clearly faster than those that are given, though it might be."}], "rates": {"about": "Rates are by transition-state theory, from each named method's energies on r²SCAN+rVV10's structures, with a value for each temperature. The spread is the range of the methods' logarithms. rev-vdW-DF2 and optB88-vdW are close kin, so their agreement shows little. Gases are ideal, with their translation, rigid rotation, symmetry number and spin. Calculated vibrations are r²SCAN+rVV10's harmonic ones, of the whole molecule and of the surface's light atoms that it engages. A small imaginary one counts as real, and any under 50 cm⁻¹ is raised to that. Estimated vibrations come from a rule of ours, which turns a gas's rigid motions into soft vibrations and is fitted to calculated ones, so their prefactors are only typical ones. On 919 calculated states, most of them outside that fit, it misses the free energy's thermal part by 12% on average (about 13-fold in a rate at 280 °C), and by far more with bulky ligands, so it's shifted to match a like calculated state where there is one. Every site is taken to cover 0.2 nm², to match the calculated one, to ignore its neighbours and to trap each molecule that strikes it while it's empty. Desorption follows from that by detailed balance. “At once” marks a constant over kT/h, about 10¹³ s⁻¹, where this theory fails and no spread is given. A reaction's rate is how fast an unreacted site is converted for good, if that were its only reaction. A product can fall back until its by-product leaves, or until a further step uses it up, which is assumed to take a second. Only the time that a site spends unreacted is counted, so a rate can exceed that step's. An H atom that splits off an arriving molecule on a metal is assumed not to return. The rate includes the wait for a molecule, so it can't exceed the collisions, and methods that all reach that limit may still differ on the barrier. Tunnelling, other conformers and a weakly bound molecule's free gliding are left out, so the spread isn't the whole error. These are single steps on an ideal face, and not rates of growth.", "celsius": [150, 250, 350, 450], "gas_pressure_Pa": 10, "log10_collisions_with_a_site_per_second": [4.3, 4.2, 4.2, 4.2], "the_whole_molecule": {"vibrations": "calculated", "entropy_of_adsorption_J_per_mol_K_at_250_C_and_1_bar": -173, "desorption": {"log10_prefactor_per_second_at_250_C": 17.0, "arrhenius_activation_energy_eV_at_250_C": {"r²SCAN+rVV10": 1.02, "rev-vdW-DF2": 0.95, "optB88-vdW": 1.02}, "log10_rate_constant_per_second": {"r²SCAN+rVV10": [4.9, 7.2, 8.8, 9.9], "rev-vdW-DF2": [5.7, 7.9, 9.3, 10.3], "optB88-vdW": [4.9, 7.2, 8.8, 9.9], "spread": [0.8, 0.7, 0.5, 0.4]}}, "log10_share_of_sites_taken_if_it_did_not_react": {"r²SCAN+rVV10": [-0.7, -3.0, -4.6, -5.7], "rev-vdW-DF2": [-1.4, -3.6, -5.1, -6.2], "optB88-vdW": [-0.7, -3.0, -4.6, -5.7], "spread": [0.7, 0.6, 0.5, 0.5]}}, "reactions": [{"equation": "CoCp₂ → C₁₀H₉Co* + H*, by C–H scission", "note": "By r²SCAN+rVV10 at 150 °C its H could return within a second, so its rate holds only if that H is carried off.", "vibrations": "calculated", "over_its_transition_state_from_the_bound_molecule": {"log10_prefactor_per_second_at_250_C": 11.8, "arrhenius_activation_energy_eV_at_250_C": {"r²SCAN+rVV10": 0.86, "rev-vdW-DF2": 0.92, "optB88-vdW": 1.0}, "log10_rate_constant_per_second": {"r²SCAN+rVV10": [1.6, 3.5, 4.8, 5.8], "rev-vdW-DF2": [0.8, 2.9, 4.4, 5.4], "optB88-vdW": [-0.1, 2.2, 3.7, 4.8], "spread": [1.7, 1.3, 1.1, 1.0]}}, "log10_reverse_rate_constant_per_second": {"r²SCAN+rVV10": [1.7, 4.0, 5.5, 6.6], "rev-vdW-DF2": [3.7, 5.6, 6.8, 7.8], "optB88-vdW": [3.7, 5.5, 6.8, 7.7], "spread": [2.0, 1.6, 1.3, 1.2]}, "log10_chance_that_a_colliding_molecule_reacts_before_it_leaves": {"r²SCAN+rVV10": [-3.3, -3.7, -3.9, -4.1], "rev-vdW-DF2": [-4.8, -4.9, -5.0, -4.9], "optB88-vdW": [-5.0, -5.0, -5.1, -5.0], "spread": [1.7, 1.3, 1.2, 0.9]}, "log10_rate_per_site_per_second_if_it_were_the_only_reaction": {"r²SCAN+rVV10": [0.8, 0.5, 0.2, 0.1], "rev-vdW-DF2": [-0.6, -0.7, -0.8, -0.8], "optB88-vdW": [-0.8, -0.8, -0.9, -0.9], "spread": [1.6, 1.3, 1.1, 1.0]}}, {"equation": "CoCp₂ → Co(C₅H₅)* + C₅H₅*", "note": "By r²SCAN+rVV10 at 450 °C its product mostly falls back, so its rate rests on the assumed further step, and would be higher if that is quicker, as when its parts move apart on the metal or one of them desorbs.", "vibrations": "calculated and estimated", "over_its_transition_state_from_the_bound_molecule": {"log10_prefactor_per_second_at_250_C": 13.3, "log10_rate_constant_per_second": {"r²SCAN+rVV10": [-1.0, 1.8, 3.6, 5.0], "rev-vdW-DF2": [-7.2, -3.3, -0.7, 1.3], "optB88-vdW": [-6.6, -2.8, -0.2, 1.7], "spread": [6.2, 5.1, 4.3, 3.7]}}, "log10_rate_per_site_per_second_if_it_were_the_only_reaction": {"r²SCAN+rVV10": [-1.7, -1.3, -1.3, -2.8], "rev-vdW-DF2": [-8.6, -7.0, -6.2, -7.1], "optB88-vdW": [-7.3, -5.8, -5.3, -6.4], "spread": [6.9, 5.7, 4.9, 4.3]}}]}, "run_times": ["placing of the adsorbate's starts, by geometry alone: 3 s on 4 vCPUs (AMD EPYC).", "relaxations with a learned potential, and not DFT, 2 runs (85 atoms): 1 to 49 s each on one shared H100.", "anneals by molecular dynamics, and relaxations with a learned potential, and not DFT, 4 runs (85 atoms): 54 to 61 s each on one shared H100.", "search for poses with the learned potential PET-MAD-S 1.6.0 and D3 (85 atoms): 1,119 s on 16 vCPUs (AMD EPYC).", "r²SCAN+rVV10 relaxation in our DFT code, with the learned potential PET-MAD choosing the steps, 2 runs (64 to 85 atoms): 88 to 742 s each on 16 vCPUs (AMD EPYC).", "r²SCAN+rVV10 single point in our DFT code, with a search for lower electronic states, 2 runs (64 to 85 atoms): 512 to 1,073 s each on 16 vCPUs (AMD EPYC).", "r²SCAN+rVV10 relaxation of a molecule in our DFT code, with the learned potential PET-MAD choosing the steps (21 atoms): 66 s on 16 vCPUs (AMD EPYC).", "r²SCAN+rVV10 single point of a molecule in our DFT code, with a search for lower electronic states (21 atoms): 39 s on 16 vCPUs (AMD EPYC).", "r²SCAN+rVV10 relaxation in our DFT code, with the learned potential PET-MAD choosing the steps, 10 runs (85 atoms): 400 to 1,953 s each on 32 vCPUs (AMD EPYC, Intel Xeon).", "r²SCAN+rVV10 single point in our DFT code, with a search for lower electronic states, 13 runs (85 atoms): 263 to 818 s each on 32 vCPUs (AMD EPYC, Intel Xeon).", "search for the step's paths with the learned potential PET-MAD and D3(BJ), 2 runs (85 atoms): 2,341 to 8,076 s each on 16 vCPUs (AMD EPYC).", "r²SCAN+rVV10 search for saddles and their ends in our DFT code, with the learned potential PET-MAD choosing the steps, 2 runs (85 atoms): 7,122 to 54,038 s each on 32 vCPUs (AMD EPYC).", "rev-vdW-DF2 single point in our DFT code, with a search for lower electronic states, 2 runs (64 to 85 atoms): 217 to 584 s each on 16 vCPUs (AMD EPYC).", "optB88-vdW single point in our DFT code, with a search for lower electronic states, 2 runs (64 to 85 atoms): 224 to 506 s each on 16 vCPUs (AMD EPYC).", "RPBE single point in our DFT code, with a search for lower electronic states, 2 runs (64 to 85 atoms): 202 to 596 s each on 16 vCPUs (AMD EPYC).", "rev-vdW-DF2 single point of a molecule in our DFT code, with a search for lower electronic states (21 atoms): 42 s on 16 vCPUs (AMD EPYC).", "optB88-vdW single point of a molecule in our DFT code, with a search for lower electronic states (21 atoms): 30 s on 16 vCPUs (AMD EPYC).", "RPBE single point of a molecule in our DFT code, with a search for lower electronic states (21 atoms): 23 s on 16 vCPUs (AMD EPYC).", "rev-vdW-DF2 single points on 3 structures in our DFT code, with a search for lower electronic states, 2 runs (85 atoms): 846 to 877 s each on 32 vCPUs (AMD EPYC).", "optB88-vdW single points on 3 structures in our DFT code, with a search for lower electronic states, 2 runs (85 atoms): 633 to 807 s each on 32 vCPUs (AMD EPYC).", "RPBE single points on 3 structures in our DFT code, with a search for lower electronic states, 2 runs (85 atoms): 808 to 1,415 s each on 32 vCPUs (AMD EPYC).", "search for the lowest product with the learned potential PET-MAD and D3(BJ) (85 atoms): 806 s on 16 vCPUs (AMD EPYC).", "r²SCAN+rVV10 search near a path's top in our DFT code, with the learned potential PET-MAD choosing the steps (85 atoms): 4,532 s on 32 vCPUs (AMD EPYC).", "r²SCAN+rVV10 search near a path's top in our DFT code, with the learned potential PET-MAD choosing the steps (85 atoms): 165 s on one H200.", "rev-vdW-DF2 single point in our DFT code, with a search for lower electronic states, 4 runs (85 atoms): 255 to 419 s each on 32 vCPUs (AMD EPYC, Intel Xeon).", "optB88-vdW single point in our DFT code, with a search for lower electronic states, 4 runs (85 atoms): 179 to 777 s each on 32 vCPUs (AMD EPYC, Intel Xeon).", "RPBE single point in our DFT code, with a search for lower electronic states, 4 runs (85 atoms): 177 to 1,105 s each on 32 vCPUs (AMD EPYC, Intel Xeon).", "r²SCAN+rVV10 search for saddles and their ends in our DFT code, with the learned potential PET-MAD choosing the steps (85 atoms): 801 s on one H200.", "r²SCAN+rVV10 force constants by finite differences in our DFT code, 6 runs (85 atoms): 3,570 to 10,787 s each on 32 vCPUs (AMD EPYC, Intel Xeon).", "r²SCAN+rVV10 force constants by finite differences in our DFT code, 3 runs (21 to 85 atoms): 833 to 8,691 s each on 16 vCPUs (AMD EPYC, Intel Xeon)."]}